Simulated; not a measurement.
{"property": "adsorption energy", "adsorbate": "C4F6", "adsorbate_name": "hexafluorobutadiene", "adsorbate_formula": "C4F6", "surface": "bare CoSi₂(111), ending in a Si–Co–Si trilayer", "series": ["Adsorption of the fluorocarbons on bare CoSi₂(111), ending in a Si–Co–Si trilayer, changing the carbon frame", "Adsorption of C4F6 on bare silicides and aluminides, changing the compound"], "definition": "The energy of the slab with one adsorbate, less those of the relaxed clean slab and the free adsorbate, so that a negative one means binding. It has no zero-point, thermal or spin–orbit term.", "method": "Plane-wave PAW DFT, with a dipole correction and Gaussian smearing of 0.2 eV, extrapolated to none. r²SCAN+rVV10 relaxed the slabs at a cutoff of 570 eV with a shifted 3×3 mesh. rev-vdW-DF2 and vdW-DF2 each relaxed the lowest structure and its references again, with no search of its own (so a looser form may be lower in it) and with the slab scaled to its own lattice, at 510 eV (570 for vdW-DF2). The free adsorbate is in a box, at Γ with 0.01 eV of smearing, relaxed from a conformer that the learned potential OrbMol chose. The DFT code's cutoffs are the middle of a smooth edge, and its single points have its search for lower electronic states. The slab's runs have no spin.", "slab": "The slab was cut from the bulk crystal, with 3 Si–Co–Si trilayers. The lowest is held at the bulk's places. Its cell has 54 Si and 27 Co, and one adsorbate on one side, which is 0.91 per nm².", "search": "The learned potential PET-MAD with D3 and another learned potential proposed poses from 240 starts and 64 further moves. DFT took a few steps in 13 trials, and went on to relax 3. The search was for the whole molecule, and didn't look for its reactions, whose products may lie much lower. Starts were put in contact, so a barrier may lie between the gas and a structure here.", "known_errors": "This sort of face wasn't checked against measurements. On others r²SCAN+rVV10 mostly bound small adsorbates too strongly, with mean errors of 23% for atoms, radicals and CO on bare metals, 31% for other molecules there and 41% on bare conducting compounds. Against the RPA on its own structures, on Cu, Ru, Mo and TiN, r²SCAN+rVV10 bound molecules more strongly by 0.42 eV on average (44%, in 38 cases), and atoms and radicals by 0.45 eV (12%, in 17). rev-vdW-DF2 did so by 21% and 13%. In 70 random cases, two searches that were at least as thorough as this one differed by over 0.05 eV in five (by up to 1.2 eV, or about 50%), and in a sixth only one of them found a minimum with the molecule whole. So a lower structure is missed in a few per cent or more. In 25 cases, 1.3 to 2 times the area moved the energy by 0.02 eV on average (1%), and 0.19 at most. On ten metallic faces two more held layers moved CO's and O's energies by 0.06 eV on average (2%), and by 0.13 at most.", "adsorption_energy_eV": {"r²SCAN+rVV10": -1.73, "rev-vdW-DF2": -1.44, "vdW-DF2": -1.14}, "agreement": "The 3 functionals agree on the sign. They span 0.59 eV, or 34% of r²SCAN+rVV10's value.", "lower_product_from_another_start": {"about": "So in r²SCAN+rVV10 the whole adsorbate is at best metastable. The barrier to this wasn't calculated and may be high, and other products may lie lower.", "binding": "It is split into C4F5 (bonded to the surface's Co and Si) and F (bonded to the surface's Si). Within the adsorbate 1 C–F bond opened.", "energy_from_the_same_zero_eV": {"r²SCAN+rVV10": -3.55, "rev-vdW-DF2": -3.11, "vdW-DF2": -2.68}}, "log10_of_the_desorption_rate_per_s": {"about": "Only an estimate, which takes the binding energy for the barrier. Its prefactor of 1e16 per second is assumed, and could be off by two or three powers of ten. Each 0.1 eV of error in the energy is about another, and r²SCAN+rVV10 mostly binds too strongly, so the true rate is probably higher, and may lie outside the range. A reaction may come first.", "150 °C": {"r²SCAN+rVV10": -5, "range_over_the_functionals": [-5, 2]}, "300 °C": {"r²SCAN+rVV10": 1, "range_over_the_functionals": [1, 6]}}, "in_r²SCAN+rVV10": {"geometry": {"about": "A bond here is a distance within 0.4 Å of the sum of two covalent radii, or 0.3 Å with H.", "binding": "2 of its C are each bonded to 1 Si of the surface.", "bonds_to_the_surface": {"adsorbate C (which had bonds to 1 C and 2 F) to surface Si": {"ang": [1.99, 1.99], "bond_index_ICOBI": [0.74, 0.74]}}, "height_of_its_lowest_C_over_the_outermost_Si_ang": 1.95, "its_most_changed_bonds_free_and_adsorbed_ang": {"C–C": [[1.333, 1.503], [1.333, 1.503], [1.437, 1.344]], "C–F": [[1.309, 1.366], [1.308, 1.365], [1.312, 1.366], [1.312, 1.366]]}, "largest_move_in_the_slab_but_for_H_ang": {"Co": 0.23}, "shortest_distance_to_its_periodic_images_ang": 5.52}, "parts_of_the_energy_eV": {"straining_the_slab": 0.26, "straining_the_adsorbate": 2.98, "between_its_periodic_images_without_the_slab": 0.0, "joining_the_two_in_those_shapes": -4.97}, "rVV10's_term_within_the_whole_eV": -0.52, "bader_charges_e": {"net_on_the_adsorbate's_atoms": -1.39, "at_its_closest_bonds_before_and_after": {"adsorbate C (which had bonds to 1 C and 2 F)": [1.26, 0.69], "surface Si": [0.41, 0.93]}}, "dipole_of_the_free_adsorbate_debye": 1.0, "work_function_clean_and_covered_eV": [5.33, 5.71], "other_relaxed_structures": [{"binding": "2 of its C are each bonded to 1 Si of the surface; 2 of its C are each bonded to 1 Co of the surface.", "closest_bonds": ["adsorbate C (which had bonds to 1 C and 2 F) to surface Si, 1.93 Å", "adsorbate C (which had bonds to 1 C and 2 F) to surface Si, 1.93 Å"], "energy_from_the_same_zero_eV": -1.61}], "structure": {"about": "In Å, from the slab's nearest atom, with z along the outward normal.", "cell_ang": [[11.259, 0.0, 0.0], [-5.629, 9.75, 0.0], [0.0, 0.0, 29.0]], "adsorbate": ["F -0.33 0.97 2.55", "C 0.04 -0.21 1.97", "F -0.88 -1.14 2.35", "C 1.41 -0.56 2.49", "F 2.09 0.52 2.91", "C 2.08 -1.72 2.49", "F 3.35 -1.67 2.91", "C 1.71 -3.08 1.97", "F 2.55 -3.99 2.55", "F 0.44 -3.42 2.36"], "nearest_atoms_of_the_slab": ["Si 0.00 0.00 0.00", "Si 1.86 -3.23 0.00", "Si -1.87 -3.23 -0.03", "Co -0.01 -2.16 -0.82", "Si 3.78 0.03 -0.03", "Co 1.90 1.12 -0.69", "Co 3.78 -2.14 -0.69", "Co -1.89 1.11 -0.68", "Co 1.88 -5.42 -0.67", "Si -1.89 3.26 0.02", "Si -3.74 0.03 0.06", "Si 0.01 -6.48 0.06", "Si 1.90 -1.06 -1.31", "Si -1.90 -1.05 -1.38", "Si 0.00 -4.36 -1.38"]}}, "as_the_other_functionals_relaxed_it": {"rev-vdW-DF2": {"lattice_longer_by_percent": 0.8, "bond_from_its_C_to_Si_ang": 2.0}, "vdW-DF2": {"lattice_longer_by_percent": 3.1, "bond_from_its_C_to_Si_ang": 2.01}}, "orbital_levels_from_the_vacuum_eV": {"about": "An empty level within 1.2 eV of the vacuum is left out.", "r²SCAN+rVV10": {"free_adsorbate": {"highest_filled": -6.39, "lowest_empty": -1.8}}}, "runs_below": "They are those on the slab with its adsorbate, and any that ran out of memory. The references' had like inputs, and are left out with their warnings. The first steps were stopped after six on purpose, which the DFT code can call a failure.", "run_times": ["relaxations with a learned potential, and not DFT (91 atoms): 39 s on one shared H100.", "search for poses with the learned potential PET-MAD-S 1.6.0 and D3 (91 atoms): 1,838 s on 16 vCPUs (AMD EPYC).", "r²SCAN+rVV10 first steps from several poses in the DFT code, 4 runs (91 atoms): 687 to 1,153 s each on 8 vCPUs (AMD EPYC, Intel Xeon).", "r²SCAN+rVV10 relaxation, 2 runs (91 atoms): 843 to 879 s each on 8 vCPUs (Intel Xeon).", "r²SCAN+rVV10 single point, 3 runs (91 atoms): 867 to 1,011 s each on 8 vCPUs (Intel Xeon).", "rev-vdW-DF2 relaxation, 2 runs (91 atoms): 207 to 304 s each on 8 vCPUs (AMD EPYC, Intel Xeon).", "rev-vdW-DF2 single point, 2 runs (91 atoms): 131 to 221 s each on 8 vCPUs (Intel Xeon).", "vdW-DF2 relaxation, 2 runs (91 atoms): 289 to 365 s each on 8 vCPUs (AMD EPYC, Intel Xeon).", "vdW-DF2 single point, 2 runs (91 atoms): 98 to 100 s each on 8 vCPUs (AMD EPYC)."]}